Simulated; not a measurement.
{"title": "Cl(g) + H* → HCl(g), at a surface Ge atom next to Si on H-covered Si(001)-2×1", "sort": "abstraction by a radical", "process": "epitaxy on Si from the vapour, or its doping, pretreatment or contamination", "equation": "Cl(g) + H* → HCl(g)", "surface": "H-covered Si(001)-2×1: rows of dimers, eight to a cell. Each dangling bond bears H. The site is the two atoms of one dimer (Ge and Si), which each bear H. The step takes place at the first of those two atoms. In the equation, * marks a group on the surface.", "molecules": ["atomic chlorine"], "series": [{"series": "abstraction by a radical, as the reaction changes (crystal: Si; face: (001)-2×1; cover of the other sites: H; at a surface Ge atom next to Si)", "what_changes": "the reaction", "here": "Cl(g) + H* → HCl(g)"}, {"series": "abstraction by a radical, as the site's atoms change (reaction: Cl(g) + H* → HCl(g); crystal: Si; face: (001)-2×1; cover of the other sites: H)", "what_changes": "the site's atoms", "here": "at a surface Ge atom next to Si"}], "method": {"slab": "The slab has 7 atomic layers, and was built at the bulk's r²SCAN+rVV10 lattice constants. Its lowest two layers are held, as is the underside's ending of H. The top's reconstruction and cover were chosen, and weren't tested against others. For this record DFT relaxed all but the 64 held atoms of the slab's 160 (GeSi₁₁₁H₄₈), in a periodic cell of 15.37 by 15.37 Å at 90° (2.36 nm²) that is 27.5 Å high.", "dft": "Plane-wave PAW DFT in our DFT code, with a cutoff of 510 eV (around which the plane waves fade out), the single k-point (0.25, 0.25), Gaussian smearing of 0.02 eV and a dipole correction. Each gas is one molecule in a box, at the same cutoff. Structures were converged on r²SCAN+rVV10's own forces, to 0.03 eV/Å unless a doubt says otherwise, by our optimiser, in which a learned potential only chooses the next point. Each energy is then a single point with a search for lower electronic states, magnetic ones included. The values in HSE06-D3(BJ), rev-vdW-DF2 and RPBE are such single points on r²SCAN+rVV10's structures, and not those methods' own minima or saddles. RPBE has no dispersion term, so can put a state that dispersion binds, as it does a large adsorbed molecule, far too high.", "search": "Paths were searched with the potential PET-MAD (PET-MAD-S 1.6, learned from r²SCAN without spin), with D3(BJ) added. From 1 choice of reacting atoms it relaxed 80 poses with the bonds half made, tried to climb from 4 of them to saddles, and drove the bonds from 10 other starts, and found 10 paths, repeats included. One of the lowest paths was then tried in DFT. A lower path, or another reaction altogether, may exist. Any barrier between the gas and the path's start wasn't searched for in DFT.", "clusters": "A value “on a cluster” is the slab's in HSE06-D3(BJ), plus the named method's less HSE06-D3(BJ)'s on H10ClGeSi3, which is cut from each structure around the reacting atoms, with H on its 8 cut bonds. A gas is its own cluster. Those runs are our DFT code's, all-electron and scalar-relativistic, with the functionals in x2c-TZVPPall with added diffuse functions, and with no counterpoise correction. CCSD(T) is on restricted Hartree–Fock orbitals, with a frozen core and frozen natural orbitals, in x2c-TZVPPall, and MP2 adds the step to x2c-QZVPPall with diffuse functions, without extrapolating. Whatever the cluster leaves out, such as most of a molecule's binding by dispersion, stays the hybrid's. As a test of the cut, the change from r²SCAN+rVV10 to HSE06-D3(BJ) in the reaction energy differs by 0.03 eV between cluster and slab, or 2% of that value.", "zero_point_terms": "They are harmonic, from the vibrations of 7 atoms at and around the reacting bonds, with all the others held. Each is for r²SCAN+rVV10's own states, and needn't suit a method whose value is between others.", "warnings": "The optimiser's points go through the program's interface for dynamics, which can warn of a trajectory's energy whenever the search jumps to an unrelated structure. A real change of electronic state at a given structure shows against its single point, and is then listed as a doubt."}, "known_errors": ["This sort of step missed our check against measurements. Against 3 measured activation energies for an H atom to take hydrogen from silicon or diamond, with zero-point terms added and the lowest of our mechanisms for each, r²SCAN+rVV10 was off by 0.15 eV on average (131% of their mean size), and too low in each. Most of that error is diamond's, as silicon has almost no barrier.", "In 94 random steps of this kind, a second search with two to four times the tries found a path more than 0.1 eV lower, or one with no barrier, in 6, where barriers averaged 1.0 eV. Six slower ones hadn't ended, and neither search can find a mechanism that wasn't among its routes.", "On our structures, mostly of non-metals, VASP's single points repeated 133 of r²SCAN+rVV10's barriers to 0.008 eV on average (1% of their mean size), and 159 reaction energies to 0.012 eV (1%). A finer k-mesh moved such values by under 0.01 eV on average (under 1%), and by 0.17 eV at most.", "Energies are electronic ones, extrapolated to no smearing, with no zero-point, thermal or entropy terms and no spin–orbit coupling. They hold for this slab and coverage, and the slab's size wasn't varied for this case."], "reacting_bonds": {"site_and_mechanism": "the radical bonds to the H atom", "bonds_to_form": ["Cl161–H159"], "bonds_to_break": ["Ge11–H159"]}, "outcome": "No barrier was found along this path. DFT followed it downhill to the reacted state. It starts 0.37 eV below the reactants apart, with the gas's nearest atom 3.0 Å from one of the surface's. The path's largest rise is from the path's end to the products apart.", "values": [{"quantity": "barrier from the path's start to its end", "definition": "No saddle was found, in r²SCAN+rVV10. The other methods didn't test that.", "eV": {"r²SCAN+rVV10": 0.0}}, {"quantity": "largest rise", "definition": "Each method's own largest rise from one state to a later one, between the reactants and the products, among the states that it calculated. In r²SCAN+rVV10 it's from the path's end to the products apart.", "eV": {"r²SCAN+rVV10": 0.22, "CCSD(T) on a cluster": 0.19, "HSE06-D3(BJ)": 0.26, "rev-vdW-DF2": 0.22, "RPBE": 0.0, "ωB97M-V on a cluster": 0.19}, "agreement": "The slab's 3 methods with dispersion span 0.04 eV, or 18% of r²SCAN+rVV10's value.", "zero_point_term_to_add_eV": {"r²SCAN+rVV10": -0.02}}, {"quantity": "reaction energy", "definition": "The energy of the products apart less that of the reactants apart. It's negative where the step releases energy. The surface after was relaxed from this path's end, and may not be in its lowest form.", "eV": {"r²SCAN+rVV10": -1.39, "CCSD(T) on a cluster": -1.26, "HSE06-D3(BJ)": -1.38, "rev-vdW-DF2": -1.46, "RPBE": -1.47, "ωB97M-V on a cluster": -1.35}, "agreement": "The slab's 3 methods with dispersion agree on the sign, and span 0.08 eV, or 6% of r²SCAN+rVV10's value. RPBE, without dispersion, has the same sign as r²SCAN+rVV10.", "zero_point_term_to_add_eV": {"r²SCAN+rVV10": -0.02}}, {"quantity": "reaction energy before anything leaves", "definition": "The energy of the path's end less that of the reactants apart.", "eV": {"r²SCAN+rVV10": -1.6, "CCSD(T) on a cluster": -1.44, "HSE06-D3(BJ)": -1.64, "rev-vdW-DF2": -1.68, "RPBE": -1.4, "ωB97M-V on a cluster": -1.55}, "agreement": "The slab's 3 methods with dispersion agree on the sign, and span 0.08 eV, or 5% of r²SCAN+rVV10's value. RPBE, without dispersion, has the same sign as r²SCAN+rVV10.", "zero_point_term_to_add_eV": {"r²SCAN+rVV10": 0.0}}, {"quantity": "desorption energy of what leaves", "definition": "The energy of the products apart less that of the path's end. It includes the surface's relaxation afterwards, and no barrier to it was searched for.", "eV": {"r²SCAN+rVV10": 0.22, "CCSD(T) on a cluster": 0.19, "HSE06-D3(BJ)": 0.26, "rev-vdW-DF2": 0.22, "RPBE": -0.07, "ωB97M-V on a cluster": 0.19}, "agreement": "The slab's 3 methods with dispersion agree on the sign, and span 0.04 eV, or 18% of r²SCAN+rVV10's value. RPBE, without dispersion, has the opposite sign to r²SCAN+rVV10.", "zero_point_term_to_add_eV": {"r²SCAN+rVV10": -0.02}}], "states": {"about": "All of these are r²SCAN+rVV10's, unless a key names another method. An atom's number is its place in the cell, and a bonded neighbour is any atom within about 1.3 times the sum of the covalent radii, which at a saddle can be a mere contact. Energies count from the surface before the step, with any arriving gas far away. Stiff vibrations are the harmonic ones above 1300 cm⁻¹, of the atoms around the reacting bonds alone. Bader's charges are left out where their basins were doubtful, and on a slab with covalent bonds between like atoms, where their signs can mislead. Löwdin's are on another scale, and are too positive by the electrons that their orbitals miss, as their mean shows. Atoms' moments are Hirshfeld's. A slab's gap and edges are those of the whole thin slab at its k-points, surface states and underside included, so they aren't the material's own. Those points omit Γ, so they can overstate even the slab's gap, and serve only to compare states. Where a molecule has no bound empty level, its LUMO is a state of its box. The dipole is the whole cell's, and is positive where its positive end is on top.", "in_order": [{"state": "the surface before the step", "is": "a minimum", "lengths_Å": {"Ge11–H159": 1.54}, "stiff_vibrations_per_cm": [2064, 2160], "bonded_neighbours_Å": {"Ge11": "H159 1.54, Si23 2.39, Si27 2.39, Si12 2.45", "H159": "Ge11 1.54"}, "loewdin_charges_e": {"Ge11": 0.03, "H159": -0.01, "mean of all atoms": 0.04}, "gap_eV": {"r²SCAN+rVV10": 1.98, "HSE06-D3(BJ)": 2.44}, "band_edges_from_the_vacuum_eV": {"r²SCAN+rVV10": {"highest_filled": -5.37, "lowest_empty": -3.39}, "HSE06-D3(BJ)": {"highest_filled": -5.62, "lowest_empty": -3.18}}, "dipole_e_Å": 0.21}, {"state": "the arriving gas", "is": "an atom of Cl", "bonded_neighbours_Å": {"Cl161": "none"}, "loewdin_charges_e": {"Cl161": 0.01, "mean of all atoms": 0.01}, "moments_muB": {"molecule": 1.0, "Cl161": 1.0}}, {"state": "the path's start", "is": "no minimum, but the point from which DFT's free relaxation began, as the potential's search placed it", "energy_eV": -0.37, "lengths_Å": {"Cl161–H159": 3.02, "Ge11–H159": 1.54}}, {"state": "the path's end", "is": "a minimum", "energy_eV": -1.6, "lengths_Å": {"Cl161–H159": 1.31, "Ge11–H159": 2.46}, "stiff_vibrations_per_cm": [2165, 2533], "bonded_neighbours_Å": {"Ge11": "Si23 2.39, Si27 2.39, Si12 2.45", "H159": "Cl161 1.31", "Cl161": "H159 1.31"}, "loewdin_charges_e": {"Ge11": -0.08, "H159": 0.22, "Cl161": -0.2, "mean of all atoms": 0.04}, "moments_muB": {"cell": 1.0, "Ge11": 0.48}, "gap_eV": {"r²SCAN+rVV10": 0.94, "HSE06-D3(BJ)": 1.3}, "dipole_e_Å": 0.04}, {"state": "the surface after the step", "is": "a minimum", "stiff_vibrations_per_cm": [2162], "bonded_neighbours_Å": {"Ge11": "Si23 2.39, Si27 2.39, Si12 2.45"}, "loewdin_charges_e": {"Ge11": -0.05, "mean of all atoms": 0.04}, "moments_muB": {"cell": 1.0, "Ge11": 0.56}, "gap_eV": {"r²SCAN+rVV10": 1.03, "HSE06-D3(BJ)": 1.39}, "band_edges_from_the_vacuum_eV": {"r²SCAN+rVV10": {"highest_filled": -5.1, "lowest_empty": -4.07}, "HSE06-D3(BJ)": {"highest_filled": -5.27, "lowest_empty": -3.89}}, "dipole_e_Å": 0.2}, {"state": "the leaving gas", "is": "a molecule of HCl", "lengths_Å": {"Cl161–H159": 1.28}, "stiff_vibrations_per_cm": [2970], "bonded_neighbours_Å": {"H159": "Cl161 1.28", "Cl161": "H159 1.28"}, "loewdin_charges_e": {"H159": 0.28, "Cl161": -0.19, "mean of all atoms": 0.05}, "homo_lumo_gap_eV": {"r²SCAN+rVV10": 7.77, "HSE06-D3(BJ)": 8.29}}]}, "structures": {"about": "Positions in Å of the reacting groups and the atoms that hold them, with the vacuum along +z. The slab is periodic in its plane, so two bonded atoms may be printed a cell apart. The minima and saddles are r²SCAN+rVV10's.", "the path's start": "Ge11 8.40 7.69 15.06; Si12 10.85 7.69 15.01; Si23 7.80 5.75 13.78; Si27 7.80 9.62 13.78; H159 7.85 7.69 16.49; Cl161 7.83 7.72 19.51", "the path's end": "Ge11 8.43 7.69 14.97; Si12 10.88 7.69 14.99; Si23 7.78 5.73 13.76; Si27 7.78 9.65 13.76; H159 6.95 8.59 16.72; Cl161 6.05 9.22 17.43"}, "run_times": ["relaxations with the learned potential PET-MAD and D3(BJ) (160 atoms): 20 s on 8 vCPUs (Intel Xeon).", "search for the step's paths with the learned potential PET-MAD and D3(BJ) (161 atoms): 1,792 s on 16 vCPUs (AMD EPYC).", "r²SCAN+rVV10 relaxation in our DFT code, with the learned potential PET-MAD choosing the steps, 2 runs (159 to 160 atoms): 52 to 297 s each on 16 vCPUs (AMD EPYC).", "r²SCAN+rVV10 single point in our DFT code, with a search for lower electronic states, 4 runs (159 to 161 atoms): 114 to 1,542 s each on 16 vCPUs (AMD EPYC, Intel Xeon).", "r²SCAN+rVV10 relaxation of a molecule in our DFT code, with the learned potential PET-MAD choosing the steps, 2 runs (1 to 2 atoms): 24 to 79 s each on 8 vCPUs (AMD EPYC).", "r²SCAN+rVV10 single point of a molecule in our DFT code, with a search for lower electronic states, 2 runs (1 to 2 atoms): 22 to 112 s each on 8 vCPUs (AMD EPYC).", "r²SCAN+rVV10 search for saddles and their ends in our DFT code, with the learned potential PET-MAD choosing the steps (161 atoms): 1,824 s on 16 vCPUs (AMD EPYC).", "rev-vdW-DF2 single point of a molecule in our DFT code, with a search for lower electronic states, 2 runs (1 to 2 atoms): 13 to 89 s each on 8 vCPUs (AMD EPYC).", "RPBE single point of a molecule in our DFT code, with a search for lower electronic states, 2 runs (1 to 2 atoms): 10 to 29 s each on 8 vCPUs (AMD EPYC).", "HSE06-D3(BJ) single point of a molecule in our DFT code, with a search for lower electronic states, 2 runs (1 to 2 atoms): 13 to 28 s each on 8 vCPUs (AMD EPYC).", "rev-vdW-DF2 single point in our DFT code, with a search for lower electronic states (160 atoms): 94 s on 16 vCPUs (AMD EPYC).", "RPBE single point in our DFT code, with a search for lower electronic states (160 atoms): 91 s on 16 vCPUs (AMD EPYC).", "HSE06-D3(BJ) single point in our DFT code, with a search for lower electronic states (160 atoms): 21 s on one H200.", "rev-vdW-DF2 single points on 2 structures in our DFT code, with a search for lower electronic states (161 atoms): 280 s on 16 vCPUs (AMD EPYC).", "RPBE single points on 2 structures in our DFT code, with a search for lower electronic states (161 atoms): 260 s on 16 vCPUs (AMD EPYC).", "HSE06-D3(BJ) single points on 2 structures in our DFT code, with a search for lower electronic states (161 atoms): 47 s on one H200.", "r²SCAN+rVV10 force constants by finite differences in our DFT code, 3 runs (159 to 161 atoms): 641 to 1,691 s each on 16 vCPUs (AMD EPYC).", "r²SCAN+rVV10 force constants by finite differences in our DFT code, 2 runs (1 to 2 atoms): 35 to 75 s each on 8 vCPUs (AMD EPYC).", "single points of a molecule or a capped cluster in HSE06-D3(BJ), ωB97M-V, r²SCAN+rVV10, in a triple-zeta basis, in our DFT code, 5 runs (1 to 15 atoms): 5 to 21 s each on 8 vCPUs (AMD EPYC, Intel Xeon).", "CCSD(T) of a molecule or a capped cluster in a triple-zeta basis, with MP2 in a quadruple-zeta one, in our DFT code, 4 runs (1 to 14 atoms): 5 to 176 s each on 8 vCPUs (AMD EPYC, Intel Xeon).", "CCSD(T) of a molecule or a capped cluster in a triple-zeta basis, with MP2 in a quadruple-zeta one, in our DFT code (15 atoms): 188 s on 16 vCPUs (AMD EPYC)."]}